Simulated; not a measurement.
{"formula": "TiCr2B2", "space_group": "I4/mmm", "property": "electric field gradients and quadrupole couplings", "method": {"name": "r²SCAN", "program": "dft", "known_error": "In our tests on 74 crystals, 83 quadrupole couplings of various elements lay typically 10% from the measured ones, and within 25% four times in five, though small ones can be far off."}, "notes": ["The gradients are for atoms at rest. Vzz is the tensor's principal value of largest size. A coupling is the size of eQVzz/h, for the isotope's tabulated quadrupole moment Q (Stone, IAEA, INDC(NDS)-0833, 2021).", "The remaining notes are on the crystal's structure and ground state.", "r²SCAN puts the magnetic metals Cr, Fe and Co too low in energy beside many of their compounds, so one that has been made can seem unstable, most of all where that element is among its competing phases."], "caution": "Some of these results are doubtful; see the notes after them.", "values": {"sites": {"Ti": {"Vzz_1e21_V_per_m2": -2.66, "asymmetry": 0.0, "isotope": "49Ti", "quadrupole_coupling_size_MHz": 15.9, "highest_NQR_line_MHz": 3.4}, "Cr": {"Vzz_1e21_V_per_m2": -1.15, "asymmetry": 0.0, "isotope": "53Cr", "quadrupole_coupling_size_MHz": 4.16, "highest_NQR_line_MHz": 2.08}, "B": {"Vzz_1e21_V_per_m2": -0.54, "asymmetry": 0.0, "Vzz_axis": "along c (towards a neighbouring B)", "isotope": "11B", "quadrupole_coupling_size_MHz": 0.527, "highest_NQR_line_MHz": 0.263}}}, "structure": {"cell": {"a": 3.251, "c": 9.387}, "sites": [["Ti", "2a", 0, 0, 0], ["Cr", "4d", 0, 0.5, 0.25], ["B", "4e", 0, 0, 0.409]], "relaxed_in": "r²SCAN", "starting_structure": "a guess, made by putting other elements into a structure that a learned potential had relaxed, and scaling its cell"}, "ground_state": {"method": "r²SCAN", "program": "dft", "energy_above_hull_meV_per_atom": 211, "magnetic_order": "none"}, "notes_on_the_results": {"notes": ["By Löwdin's projections, B's p orbital along the axis of Vzz holds 0.95 electrons, and the two across it 0.91 each on average. These counts move charge from anions to cations, so they compare only between sites with like neighbours, and to about 0.03 electron. In our tests an imbalance of under 0.2 electron followed the gradient poorly.", "At Ti and Cr, a coarser mesh of k-points may change the gradient by up to a quarter, or by 0.04 × 10²¹ V/m² where it is small."]}, "run_times": {"this_property": ["r²SCAN single point with electric field gradients, 2 runs (5 atoms): 16 s (4,000 k-points) and 23 s (7,776 k-points) on 4 vCPUs (AMD EPYC).", "r²SCAN single point (5 atoms, 1,728 k-points): 10 s on 4 vCPUs (AMD EPYC).", "Together these used 3.3 vCPU-minutes."]}}